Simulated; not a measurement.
{"material": "amorphous Ge₄₃Te₃₃Se₂₄", "nominal_atomic_percent": {"Ge": 43.0, "Se": 24.0, "Te": 33.0}, "how_its_cells_were_made": "A learned potential (a NEP) cooled 6 melts of about 100 atoms (starting temperature 1200 K) at 0.7 K/ps, under 0.3 GPa, and another, PET-MAD, annealed them. VASP, in r²SCAN+rVV10 without spin, then relaxed each glass's atoms and volume at 0 K. The melts were cooled under a load, which was chosen to bring six trial glasses near their measured densities. So fast a quench leaves more disorder than a real glass has, and the composition may really crystallise or unmix.", "cell": "Number 3 of 6. One cell's values scatter about the glass's.", "atoms_in_the_cell": {"Ge": 43, "Se": 24, "Te": 33}, "structure": {"method": "A learned potential's quench, last relaxed in r²SCAN+rVV10 by our DFT code.", "cubic_cell_side_angstrom": 14.529, "positions_angstrom": {"Ge": [[12.29, 5.06, 13.09], [3.05, 11.36, 13.01], [11.16, 3.12, 9.71], [12.67, 0.86, 11.61], [8.35, 10.04, 11.76], [11.92, 11.99, 12.86], [9.19, 9.2, 4.45], [5.35, 7.91, 5.48], [13.39, 12.49, 9.64], [3.66, 9.67, 9.59], [5.05, 3.85, 7.15], [10.67, 8.28, 13.53], [0.96, 13.26, 12.32], [7.75, 2.34, 8.53], [0.48, 6.62, 4.19], [13.5, 8.35, 0.82], [1.08, 3.62, 7.27], [3.38, 4.94, 4.29], [1.43, 7.36, 8.79], [5.96, 10.41, 2.55], [11.44, 10.77, 7.05], [1.56, 3.41, 12.9], [11.09, 14.24, 5.81], [5.79, 0.68, 1.37], [4.63, 0.36, 7.44], [10.94, 0.75, 1.95], [1.39, 0.93, 1.04], [4.81, 3.02, 10.65], [9.06, 2.83, 14.27], [11.44, 3.4, 6.06], [12.24, 7.0, 6.67], [6.22, 9.68, 9.2], [5.92, 14.05, 3.72], [5.78, 4.53, 0.4], [8.47, 6.86, 7.37], [14.42, 11.58, 1.18], [3.56, 4.23, 1.73], [5.96, 10.71, 0.1], [8.19, 3.92, 12.12], [1.64, 13.18, 3.74], [12.75, 13.18, 4.2], [11.0, 4.15, 0.5], [3.97, 12.72, 4.6]], "Se": [[3.61, 1.78, 2.19], [10.71, 9.87, 11.54], [2.3, 9.39, 7.7], [13.6, 11.76, 7.38], [13.9, 3.71, 11.94], [8.31, 10.5, 14.1], [3.24, 11.78, 10.54], [2.64, 7.2, 3.47], [12.26, 1.29, 7.16], [13.54, 14.15, 13.63], [9.64, 0.53, 14.5], [14.25, 8.05, 5.91], [14.45, 11.41, 3.92], [11.68, 9.83, 0.75], [12.95, 4.9, 7.57], [13.14, 7.34, 13.12], [3.82, 10.55, 3.62], [1.63, 4.76, 0.29], [6.33, 4.38, 9.37], [1.06, 9.37, 0.93], [11.45, 10.26, 4.74], [9.6, 3.95, 7.87], [2.1, 13.03, 1.37], [11.67, 13.05, 2.07]], "Te": [[5.87, 2.57, 13.03], [6.7, 5.45, 5.68], [7.4, 3.08, 1.92], [0.32, 0.12, 9.98], [9.02, 1.63, 10.81], [6.44, 7.88, 2.99], [3.22, 7.49, 10.83], [9.56, 1.13, 4.17], [9.58, 12.64, 7.2], [14.1, 10.84, 11.54], [4.45, 8.99, 13.55], [6.73, 0.87, 5.91], [11.35, 8.59, 8.55], [7.64, 6.37, 14.13], [2.54, 1.03, 13.11], [13.09, 6.41, 2.45], [9.63, 6.17, 1.55], [11.1, 13.31, 10.47], [5.19, 12.98, 13.69], [0.75, 4.03, 4.52], [2.46, 1.33, 6.48], [10.66, 5.47, 11.12], [7.42, 9.43, 6.7], [4.18, 12.33, 7.15], [10.1, 6.63, 5.13], [4.99, 0.49, 10.03], [12.69, 2.7, 1.81], [2.97, 5.6, 7.22], [7.68, 12.06, 3.57], [14.51, 0.62, 4.16], [7.29, 7.86, 10.76], [2.43, 4.05, 10.5], [7.36, 11.83, 10.19]]}}, "density": {"method": "The volume that VASP's r²SCAN+rVV10 gave after the learned potential's quench.", "known_error": "It was about 4% under the measured density in 32 chalcogenide glasses and films.", "g_per_cm3": 5.0}, "thermal_conductivity": {"method": "Calculated by the harmonic theory of Allen and Feldman, in r²SCAN+rVV10 without spin, by our plane-wave PAW DFT code. That relaxed the cell's atoms again at its volume, to 0.003 eV/Å, and found its force constants by perturbation theory, at 300 eV and Γ. They were interpolated to 4×4×4 wavevectors, with the long-ranged forces of the Born charges. A mode's diffusivity sums its couplings to the others by the heat flux, and we gave that sum's delta function a Gaussian's standard deviation of 0.35 meV, which is four spacings of the lower half of the modes. The modes have Bose–Einstein statistics, and the structure is frozen at every temperature. Anharmonicity, the long free paths of sound waves, any electrons' heat and a film's interfaces are left out.", "known_error": "It usually reads low, and it failed its check on changes. For about 35 chalcogenide glasses and films at room temperature, it gave a median of about 0.75 of the measured value, and 0.6 to 1.15 for eight in ten. Most bulk selenides read about 0.7, as did Ge₂Sb₂Te₅, the best-measured film, while one laboratory's films and two Te-rich glasses mostly read high. It followed the changes among bulk Ge–Ga–Se glasses, but among like tellurides it did worse than assuming none. Other temperatures are unchecked, and many such glasses soften or crystallise below 600 K.", "at_300_k_w_per_m_k": 0.16, "along_x_y_and_z_at_300_k_w_per_m_k": [0.167, 0.155, 0.158], "by_temperature_w_per_m_k": {"100 K": 0.146, "150 K": 0.154, "200 K": 0.157, "250 K": 0.159, "300 K": 0.16, "400 K": 0.161, "500 K": 0.161, "600 K": 0.161}}, "dielectric_response": {"method": "Perturbation theory in r²SCAN+rVV10 by our DFT code, on one shifted k-point, with the ions' part from the harmonic modes at Γ. One soft mode can dominate that part in a cell.", "known_error": "These weren't checked against measurements, and defect levels in a quenched cell's gap can inflate them. In 99 chalcogenide cells the electronic constant was a median 6% above that of a method in VASP, and the static one 9%. In this cell, the program warned that the k-points may be too few for this response.", "electronic_dielectric_constant": 13.9, "static_dielectric_constant": 22.6, "mean_born_charges_e": {"Ge": 2.24, "Se": -2.02, "Te": -1.45}}, "run_times": ["r²SCAN+rVV10 relaxation, perturbation theory with a field and Allen–Feldman sums in our DFT code (100 atoms): 1,020 s on 16 vCPUs (AMD EPYC)."]}